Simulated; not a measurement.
{"formula": "VNi4Rh2", "space_group": "P1", "property": "relaxed structure and formation energy", "method": {"name": "r²SCAN", "program": "dft", "known_error": "On magnetic metals in our tests, it missed measured formation enthalpies by 0.08 eV per atom and volumes by 2% on average. Its competing phases and elements may have used any of our builds. Put on one zero, their energies agreed within 0.13 meV per atom in nine of ten, but about one magnetic run in fifty ended in another state."}, "notes": ["A learned potential took the relaxation's first steps, and DFT finished it. No distortion of lower symmetry was looked for, except any that an order of spins or orbitals brings, so the crystal may be unstable against one.", "The hull is built from a list of measured and predicted phases of these elements, in the same method. Most of those were relaxed by a learned potential and then loosely by DFT, which in a few left the potential's cell as it was.", "In our tests the cohesive energies of 22 transition metals missed by 0.4 eV per atom on average, and a compound carries its elements' errors in proportion.", "The states at the Fermi level are averaged over about 0.1 eV.", "A label such as V1 counts that element's sites, in the structure's order.", "The formation energy is relative to bcc V, ferromagnetic fcc Ni and fcc Rh.", "Our list of phases has no other structure of this formula, so none was compared."], "caution": "Some of these results are doubtful; see the notes after them.", "structure": {"cell": {"a": 4.91, "b": 6.021, "c": 6.621, "alpha": 64.91, "beta": 70.1, "gamma": 75.33}, "sites": [["V", "1a", 0, 0, 0], ["V", "1a", 0.1864, 0.7627, 0.552], ["Ni", "1a", 0.0526, 0.1811, 0.2606], ["Ni", "1a", 0.2861, 0.1363, 0.5775], ["Ni", "1a", 0.324, 0.3332, 0.849], ["Ni", "1a", 0.4198, 0.7166, 0.8568], ["Ni", "1a", 0.4786, 0.9125, 0.1213], ["Ni", "1a", 0.5676, 0.2838, 0.1471], ["Ni", "1a", 0.7037, 0.872, 0.4203], ["Ni", "1a", 0.9018, 0.6143, 0.9887], ["Rh", "1a", 0.1426, 0.5846, 0.2799], ["Rh", "1a", 0.6094, 0.4765, 0.4125], ["Rh", "1a", 0.7683, 0.038, 0.6948], ["Rh", "1a", 0.8571, 0.436, 0.7255]], "relaxed_in": "r²SCAN", "before_relaxation": {"source": "a calculated one from the Alexandria database", "space_group": "P1", "cell": {"a": 4.957, "b": 6.083, "c": 6.683, "alpha": 64.96, "beta": 70.18, "gamma": 75.53}, "sites": [["V", "1a", 0, 0, 0], ["V", "1a", 0.1879, 0.7641, 0.5509], ["Ni", "1a", 0.0519, 0.179, 0.2599], ["Ni", "1a", 0.2855, 0.1345, 0.5776], ["Ni", "1a", 0.3247, 0.3318, 0.8463], ["Ni", "1a", 0.4205, 0.7157, 0.8561], ["Ni", "1a", 0.477, 0.9119, 0.12], ["Ni", "1a", 0.5695, 0.2816, 0.1468], ["Ni", "1a", 0.7061, 0.8692, 0.4202], ["Ni", "1a", 0.9042, 0.6149, 0.9867], ["Rh", "1a", 0.144, 0.5813, 0.2801], ["Rh", "1a", 0.6106, 0.4765, 0.4107], ["Rh", "1a", 0.7676, 0.0382, 0.6941], ["Rh", "1a", 0.8564, 0.4353, 0.7244]]}}, "values": {"formation_energy_eV_per_atom": -0.122, "energy_above_hull_meV_per_atom": 82, "cohesive_energy_eV_per_atom": 5.0, "band_gap_eV": 0.0, "states_at_fermi_level_per_eV_per_atom": 1.05, "unenhanced_sommerfeld_coefficient_mJ_per_K2_per_mol_of_atoms": 2.48, "density_g_per_cm3": 9.87, "volume_Å3_per_atom": 11.81, "magnetic_order": "ferrimagnetic", "kind_of_order_is_decided_in_this_method": true, "net_moment_μB_per_formula_unit": 1.83, "dimensions_of_bonding": 3, "is_polar": true, "nearest_neighbours_Å": {"Ni–Ni": 2.46, "V–Rh": 2.48, "Ni–Rh": 2.49}, "neighbours": {"V1": "3 Rh (1 at 2.50, 1 at 2.54 and 1 at 2.56 Å) and 9 Ni at 2.50 to 2.60 Å [anticuboctahedron]", "V2": "4 Rh at 2.48 to 2.54 Å and 8 Ni at 2.50 to 2.63 Å [anticuboctahedron]", "Ni1": "7 Ni at 2.46 to 2.61 Å, 2 V at 2.50 and 2.53 Å and 3 Rh (1 at 2.59 and 2 at 2.64 Å) [anticuboctahedron]", "Ni2": "5 Ni at 2.47 to 2.61 Å, 2 V at 2.50 and 2.54 Å and 5 Rh at 2.54 to 2.67 Å [anticuboctahedron]", "Ni3": "6 Ni at 2.46 to 2.61 Å, 2 V at 2.53 and 2.59 Å and 4 Rh (1 at 2.54, 2 at 2.61 and 1 at 2.65 Å) [anticuboctahedron]", "Ni4": "7 Ni at 2.49 to 2.64 Å, 2 V at 2.51 and 2.53 Å and 3 Rh (1 at 2.52, 1 at 2.53 and 1 at 2.55 Å) [anticuboctahedron]", "Ni5": "6 Ni at 2.47 to 2.61 Å, 3 V (1 at 2.53, 1 at 2.59 and 1 at 2.60 Å) and 3 Rh (1 at 2.54, 1 at 2.56 and 1 at 2.59 Å) [anticuboctahedron]", "Ni6": "8 Ni at 2.46 to 2.60 Å, 3 Rh (1 at 2.54, 1 at 2.56 and 1 at 2.57 Å) and 1 V at 2.56 Å [anticuboctahedron]", "Ni7": "5 Ni at 2.46 to 2.61 Å, 3 V (1 at 2.54, 1 at 2.55 and 1 at 2.63 Å) and 4 Rh at 2.55 to 2.66 Å [anticuboctahedron]", "Ni8": "4 Rh at 2.49 to 2.56 Å, 6 Ni at 2.50 to 2.64 Å and 2 V at 2.52 and 2.61 Å [anticuboctahedron]", "Rh1": "2 V at 2.50 and 2.54 Å, 7 Ni at 2.51 to 2.67 Å and 3 Rh (1 at 2.56, 1 at 2.62 and 1 at 2.66 Å) [anticuboctahedron]", "Rh2": "1 V at 2.52 Å, 7 Ni at 2.54 to 2.64 Å and 4 Rh at 2.56 to 2.64 Å [anticuboctahedron]", "Rh3": "2 V at 2.48 and 2.54 Å, 8 Ni at 2.54 to 2.65 Å and 2 Rh at 2.61 and 2.64 Å [anticuboctahedron]", "Rh4": "7 Ni at 2.49 to 2.66 Å, 2 V at 2.50 and 2.56 Å and 3 Rh (2 at 2.64 and 1 at 2.66 Å) [anticuboctahedron]"}, "shortest_distances_of_other_pairs_Å": {"V–V": 3.57}, "lowest_mixture_of_other_formulas": [{"formula": "Ni", "share_of_atoms": 0.429}, {"formula": "VRh3", "space_group": "P6_3/mmc", "share_of_atoms": 0.381, "formation_energy_eV_per_atom": -0.424, "structure_is_from": "the Materials Project"}, {"formula": "VNi3", "space_group": "I4/mmm", "share_of_atoms": 0.191, "formation_energy_eV_per_atom": -0.223, "structure_is_from": "the Materials Project"}], "energy_above_that_mixture_meV_per_atom": 82}, "notes_on_the_results": {"notes": ["The VRh₃ in the mixture lies 9 meV per atom below a measured form, which is in space group Pm-3m (COD 1523066).", "DFT often gives a metal weak moments that the real one lacks, so this one's may not be real."]}, "run_times": {"relaxation_and_ground_state": ["The learned potential PET-OMat, first guess at the structure, which DFT may not use (14 atoms): 10 s on 4 vCPUs (AMD EPYC).", "r²SCAN single point (14 atoms, 60 k-points, spin-polarised): 8.6 min on 4 vCPUs (Intel Xeon).", "r²SCAN single point (14 atoms, 288 k-points, spin-polarised, light settings): 11 min on 32 vCPUs (Intel Xeon).", "r²SCAN single point, 2 runs (14 atoms, 288 k-points, spin-polarised, light settings): 4.0 to 4.8 min each on 16 vCPUs (Intel Xeon).", "r²SCAN relaxation (14 atoms, 240 k-points, spin-polarised, 5 steps): 2.5 min on 16 vCPUs (Intel Xeon).", "r²SCAN single point, 47 runs: from 26 s (14 atoms, 288 k-points, light settings) to 15 min (28 atoms, 144 k-points, spin-polarised, light settings) on 16 vCPUs, summing to 2.0 h.", "r²SCAN single point with band energies, 3 runs (14 atoms, 576 k-points, spin-polarised): from 3.2 min (bands at 241 k-points) to 4.0 min (bands at 242 k-points) on 16 vCPUs (Intel Xeon), summing to 10 min.", "Together these used 44 vCPU-hours."]}}